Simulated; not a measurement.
{"formula": "Li3TlTiS4", "space_group": "P-43m", "property": "point defect", "of": {"defect": "Ti on Li's site"}, "method": {"name": "HSE06 supercell at one k-point, with the atoms held where r²SCAN+rVV10 left them after a search in PBEsol, and corrected for its size", "program": "VASP 6.6.1, with our DFT code for the band gap and the permittivities, and pydefect 0.10.1 for the correction"}, "notes": ["Charges from +3 to −1 were calculated, in a supercell of 54 atoms whose images lie 10.5 Å apart. There, at one mean-value k-point, away from Γ, VASP relaxed 16 defect structures with PBEsol, and then, with r²SCAN+rVV10, the best at each charge that the defect held. A relaxation stops, often at its first step in the second functional, once it is predicted to gain under 4 meV more in the first or 8 meV in the second, and that gain is counted. One that runs out of steps may have up to 50 meV left. The size correction (after Kumagai and Oba) uses a static permittivity of 7.6.", "Each charge's spin was chosen at a k-point that splits degenerate levels, and in PBEsol unless another came close there, so a higher one may be the true one. Only the nearest neighbours are listed, so longer bonds may be left out.", "The remaining notes are on the crystal's structure and ground state.", "The gap in r²SCAN+rVV10 is typically 20 to 30% too narrow, by our tests."], "caution": "Some of these results are doubtful; see the notes after them.", "structure": {"cell": {"a": 6.075}, "sites": [["Li", "3c", 0, 0.5, 0.5], ["Tl", "1a", 0, 0, 0], ["Ti", "1b", 0.5, 0.5, 0.5], ["S", "4e", 0.2869, 0.2869, 0.2869]], "relaxed_in": "r²SCAN+rVV10", "starting_structure": "a calculated one, made by putting other elements into a structure from the Materials Project or the Crystallography Open Database and relaxing it with the learned potential PET-OMat"}, "values": {"host_band_gap_eV": 3.6, "stable_charges": [3, 2, 1, 0, -1], "transition_levels": [{"charges": "+3/+2", "above_valence_band_eV": 0.11, "below_conduction_band_eV": 3.49}, {"charges": "+2/+1", "above_valence_band_eV": 0.92, "below_conduction_band_eV": 2.69}, {"charges": "+1/0", "above_valence_band_eV": 2.57, "below_conduction_band_eV": 1.03}, {"charges": "0/-1", "above_valence_band_eV": 3.56, "below_conduction_band_eV": 0.05}]}, "ground_state": {"method": "r²SCAN+rVV10", "program": "our DFT code", "energy_above_hull_meV_per_atom": 75, "magnetic_order": "none"}, "notes_on_the_results": {"notes": ["VASP then ran HSE06 on five of the defect's structures and on the perfect cell, with the atoms held. Those are the states that were stable in r²SCAN or might become so, with any other spin that lay lowest in PBEsol but that neither of the two could hold, and the hybrid hasn't tested any other charge. The valence-band top is the perfect cell's highest level, moved by r²SCAN's step from its k-point to the true top, and the gap of 3.6 eV is HSE06's by our DFT code. These values leave out spin–orbit coupling, which narrows the ground state's gap by 0.07 eV.", "As the Fermi level rises through the gap, the defect's charge goes from +3 to +2, then +1, then 0, then −1. (+3/+2) lies 0.11 eV above the valence-band top and 3.49 eV below the conduction-band bottom. (+2/+1) lies 0.92 eV above the valence-band top and 2.69 eV below the conduction-band bottom. (+1/0) lies 2.57 eV above the valence-band top and 1.03 eV below the conduction-band bottom. (0/−1) lies 3.56 eV above the valence-band top and 0.05 eV below the conduction-band bottom.", "Counting from the valence-band top, the study from r²SCAN+rVV10's energies, in the same gap, has (+3/+2) at 0.25 eV; (+2/+1) at 0.90 eV; (+1/0) at 2.61 eV; (0/−1) at 3.30 eV.", "At a charge of +3, it has 4 S at 2.28 Å and 2 Ti at 3.08 Å, where Li had 4 S at 2.53 Å and 2 Ti at 3.04 Å. At a charge of +2, with one unpaired electron and 71% of the atoms' spin on one Ti, it has 4 S at 2.34 Å and 2 Ti at 3.01 Å, where Li had 4 S at 2.53 Å and 2 Ti at 3.04 Å. At a charge of +1, with two unpaired electrons and 55% of the atoms' spin on one Ti, it has 4 S at 2.38 Å and 2 Ti at 3.02 Å, where Li had 4 S at 2.53 Å and 2 Ti at 3.04 Å. At a charge of 0, with three unpaired electrons and 92% of the atoms' spin on three Ti, it has 4 S at 2.41 Å and 2 Ti at 3.03 Å, where Li had 4 S at 2.53 Å and 2 Ti at 3.04 Å. At a charge of −1, it has 4 S at 2.40 Å and 2 Ti at 2.96 Å, where Li had 4 S at 2.53 Å and 2 Ti at 3.04 Å.", "Where Ti has a partly filled d or f shell, its levels are less sure, since its structures and spins come from semilocal functionals, and a hybrid too can misplace such a shell. That near the valence-band top, and at so high a charge, (+3/+2) may not lie in the gap at all, given the error of the correction for the cell's size.", "In r²SCAN another spin lay about as low at a charge of 0. The hybrid may not have been run with that spin, so such a charge may be more stable than it seems here.", "The level (0/−1) lies so near the conduction-band bottom that the charge −1 may not be stable. In the study in r²SCAN, the last hole at a charge of +3 is bound hardly more deeply, if at all, than one that traps itself in the perfect crystal, which gains 0.55 eV with its self-interaction avoided. So it may belong or pass to the host, and that charge may not be stable. In such a compound of Tl, HSE06's gap may be too wide as well as too narrow, and the levels' depths err with it."], "on_the_method": {"known_error": "This sort of defect wasn't checked systematically, but donors' levels deeper than 0.1 eV were 0.3 eV from measured ones on average, and anion vacancies' 0.5 eV."}}, "run_times": {"this_property": ["Our DFT code, r²SCAN single point, 2 runs (9 atoms): 7 s (256 k-points) and 8 s (54 k-points) on 4 vCPUs (AMD EPYC).", "Our DFT code, r²SCAN single point with band energies, 3 runs (9 atoms): from 8 s (54 k-points, bands at 19 k-points) to 8 s (5×5×5 k-mesh, bands at 4 k-points) on 4 vCPUs, summing to 24 s.", "Our DFT code, HSE06 single point with band energies, 2 runs (9 atoms, 54 k-points): 23 s (bands at 2 k-points) and 30 s (bands at 1 k-point) on 16 vCPUs (Intel Xeon).", "Our DFT code, r²SCAN DFPT Γ-point phonons, permittivity and Born charges with their ground state (9 atoms, 5×5×5 k-mesh, further k-points of its own for the field's response): 20 s on 16 vCPUs (Intel Xeon).", "pydefect, finite-size charge corrections, 21 runs: 1 to 3 s each on 4 vCPUs (AMD EPYC), summing to 46 s.", "Its runs, timed or not, include those on the perfect crystal, and the semilocal search for the defect's structures."]}}